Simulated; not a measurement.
{"material": "amorphous Al₃₈Hf₃₇Si₂₅ oxide", "family": "amorphous high-κ oxides", "design": {"base": "Al", "second": "Hf", "second_percent": 37, "third": "Si", "third_percent": 25, "fourth": null, "fourth_percent": 0, "nitrogen": 0}, "nominal_atomic_percent": {"Al": 13.52, "Hf": 13.17, "O": 64.41, "Si": 8.9}, "method": "One cell of this glass, which learned potentials quenched from the melt and DFT then relaxed. One cell's values scatter about the glass's. Springs kept the hot anions from pairing. So fast a quench leaves more disorder than a real glass has, and the composition may really crystallise or unmix. VASP then calculated the cells in r²SCAN+rVV10 at one k-point, without spin. A cell counts as relaxed if no force is over 0.15 eV/Å. A learned potential proposes how the ions follow a strain or a field, and directions in which it slides are pinned. That can leave one cell's modulus a fifth too high. The moduli are Voigt's averages, an upper bound. Neighbours are counted within 1.32 times the cation's usual distance to its three nearest anions, and their means are over the cations. The mean bond length averages each kind of bond's median. The formation energy is from the elements' crystals and molecules, whose runs had their own cutoff and k-meshes, with no correction. The electrons' responses are plain r²SCAN's. The spectrum is of independent electrons on a finer mesh, with the empty bands raised by HSE06's shift. Tauc's line is fitted where α is 30,000 to 200,000 per cm, and no gap is given where it ends well below the cells' lowest transitions. The index is at 633 nm, from ε∞ in a finite field, with that spectrum's dispersion.", "check_against_measurements": {"summary": "Against measurements on dense films and bulk glasses of oxides and oxynitrides, this method's mean error, and its root-mean-square error in a change, were: density 1% low and 5% (45 cases); Young's modulus 18% low and 21% (29 cases); index 1% high and 3% (34 cases); dielectric constant κ 3% low and 37% (76 cases); Tauc gap 13% low and 23% (31 cases, and 1 with no value). Over amorphous materials of all sorts, they were 1% high and 2% for 50 bond lengths, and 1% high and 13% for 53 coordination numbers. No formation energy or thermal conductivity was compared.", "properties": {"density": {"bar": "met", "least_change_taken_as_resolved": "12%"}, "Young's modulus": {"bar": "missed, with an error in a change of 21% (23% among films), against a bar of 11% and 64% for predicting no change", "least_change_taken_as_resolved": "26%"}, "refractive index": {"bar": "missed, with an error in a change of 4.1% among films, against a bar of 3.5% and 19% for predicting no change", "least_change_taken_as_resolved": "7%"}, "dielectric constant κ": {"bar": "missed, with an error in a change of 37% (45% among films), against a bar of 15% and 90% for predicting no change", "least_change_taken_as_resolved": "57%"}, "Tauc gap": {"bar": "missed, with an error in a change of 23%, against a bar of 9% and 39% for predicting no change", "least_change_taken_as_resolved": "26%"}, "mean bond length": {"bar": "missed, with an error in a change of 2.7% among films, against a bar of 2% and 22% for predicting no change", "least_change_taken_as_resolved": "4%"}, "mean coordination number": {"bar": "missed, with an error in a change of 13% (15% among films), against a bar of 10% and 69% for predicting no change", "least_change_taken_as_resolved": "17%"}}}, "atoms_in_the_cell": {"Al": 14, "Hf": 14, "O": 67, "Si": 9}, "density_g_per_cm3": 5.395, "youngs_modulus_gpa": 123.159, "mean_coordination": 5.0, "mean_bond_length_angstrom": 1.907, "formation_energy_ev_per_atom": -3.327, "static_dielectric_constant": 9.267, "refractive_index": 1.78, "tauc_gap_ev": 6.082, "bulk_modulus_gpa": 95.161, "shear_modulus_gpa": 47.948, "electronic_dielectric_constant": 3.105, "hse06_gap_between_levels_at_gamma_ev": 5.647, "failures": [], "structure_from_the_learned_potential": {"cubic_cell_side_angstrom": 10.909, "positions_angstrom": {"Al": [[3.86, 10.623, 5.2], [10.217, 5.965, 10.713], [4.671, 1.549, 7.639], [3.82, 10.258, 1.371], [6.204, 6.529, 4.327], [6.843, 0.372, 8.964], [0.512, 10.731, 7.926], [8.025, 0.078, 1.19], [4.581, 4.401, 8.145], [1.594, 1.301, 2.936], [7.434, 1.125, 5.951], [0.099, 6.772, 7.65], [3.025, 2.691, 5.61], [1.956, 9.17, 3.237]], "Hf": [[1.07, 6.542, 2.131], [6.409, 9.373, 6.784], [4.398, 6.999, 1.685], [2.788, 8.351, 6.694], [5.45, 2.36, 10.762], [10.258, 8.158, 5.008], [5.972, 7.961, 9.519], [3.905, 3.891, 3.0], [6.638, 9.424, 3.439], [10.345, 3.311, 6.421], [8.02, 7.345, 1.24], [1.882, 5.391, 5.584], [9.017, 8.616, 8.657], [2.811, 4.46, 10.754]], "O": [[6.002, 6.936, 0.442], [7.047, 7.763, 7.893], [3.907, 1.013, 9.178], [1.005, 7.413, 6.001], [8.621, 4.029, 7.197], [7.05, 0.564, 2.65], [0.407, 0.843, 4.113], [3.752, 3.123, 1.022], [10.316, 2.323, 10.331], [3.408, 6.659, 6.03], [3.341, 6.656, 10.656], [2.6, 9.443, 4.832], [9.65, 0.581, 1.315], [6.95, 7.408, 2.957], [0.869, 5.374, 0.34], [2.969, 5.379, 1.823], [9.643, 7.769, 6.926], [7.132, 0.64, 10.709], [2.852, 2.234, 3.729], [6.091, 0.576, 7.075], [4.946, 0.059, 3.862], [7.293, 5.265, 5.111], [10.495, 9.765, 9.001], [8.583, 5.302, 0.171], [7.923, 8.241, 10.333], [0.119, 10.262, 6.265], [6.194, 8.101, 5.114], [6.835, 3.388, 0.801], [4.82, 0.834, 1.369], [4.711, 4.053, 9.872], [1.379, 3.29, 5.842], [1.126, 5.557, 3.788], [7.162, 10.443, 5.173], [3.988, 3.107, 7.188], [10.106, 6.761, 9.191], [4.924, 9.02, 2.116], [1.748, 3.268, 9.596], [0.232, 1.689, 7.909], [4.978, 5.821, 3.259], [1.414, 0.659, 9.904], [9.314, 6.629, 4.217], [8.026, 5.041, 2.633], [2.382, 10.655, 2.384], [3.519, 4.3, 4.926], [9.373, 3.176, 1.636], [0.495, 8.258, 3.325], [5.786, 9.811, 9.055], [3.304, 9.84, 10.677], [8.037, 10.318, 7.955], [3.081, 5.307, 8.54], [1.676, 7.434, 8.41], [6.111, 2.059, 8.89], [7.926, 9.311, 1.803], [6.821, 2.753, 5.823], [2.234, 10.1, 8.086], [9.434, 9.863, 4.386], [0.27, 5.148, 6.986], [9.254, 1.342, 5.769], [0.886, 2.153, 1.617], [4.455, 9.528, 6.447], [6.053, 4.911, 7.384], [2.609, 7.927, 2.13], [9.621, 3.974, 4.656], [4.182, 7.742, 8.437], [5.513, 2.711, 3.204], [10.074, 7.052, 1.253], [3.507, 1.075, 6.159]], "Si": [[0.728, 2.072, 9.448], [7.167, 4.169, 6.511], [10.312, 2.0, 1.03], [2.801, 10.79, 9.48], [5.552, 1.179, 2.815], [8.167, 4.139, 1.248], [3.019, 6.825, 9.078], [10.243, 0.182, 5.083], [8.701, 5.151, 4.133]]}}, "structure_relaxed_by_dft": {"cubic_cell_side_angstrom": 10.895, "positions_angstrom": {"Al": [[3.853, 10.613, 5.19], [10.198, 5.95, 10.697], [4.664, 1.559, 7.634], [3.823, 10.239, 1.368], [6.173, 6.521, 4.346], [6.837, 0.38, 8.954], [0.504, 10.704, 7.88], [8.015, 0.063, 1.185], [4.573, 4.415, 8.144], [1.595, 1.305, 2.924], [7.414, 1.137, 5.954], [0.101, 6.769, 7.635], [3.026, 2.694, 5.614], [1.949, 9.159, 3.223]], "Hf": [[1.072, 6.53, 2.126], [6.395, 9.371, 6.784], [4.4, 6.987, 1.689], [2.794, 8.337, 6.681], [5.429, 2.348, 10.746], [10.249, 8.163, 5.006], [5.971, 7.945, 9.516], [3.901, 3.887, 2.997], [6.654, 9.406, 3.449], [10.33, 3.3, 6.412], [8.005, 7.317, 1.255], [1.881, 5.384, 5.581], [9.006, 8.592, 8.655], [2.796, 4.449, 10.736]], "O": [[6.003, 6.909, 0.453], [7.041, 7.756, 7.886], [3.905, 1.016, 9.176], [1.01, 7.402, 5.997], [8.619, 4.037, 7.197], [7.051, 0.553, 2.641], [0.391, 0.85, 4.088], [3.734, 3.108, 1.021], [10.299, 2.328, 10.302], [3.429, 6.65, 6.001], [3.351, 6.671, 10.656], [2.591, 9.436, 4.819], [9.645, 0.563, 1.286], [6.933, 7.388, 2.969], [0.874, 5.368, 0.326], [2.961, 5.372, 1.817], [9.629, 7.761, 6.913], [7.11, 0.636, 10.699], [2.847, 2.228, 3.732], [6.076, 0.579, 7.078], [4.95, 0.05, 3.862], [7.283, 5.258, 5.105], [10.499, 9.737, 8.974], [8.569, 5.28, 0.158], [7.911, 8.215, 10.326], [0.098, 10.229, 6.22], [6.196, 8.099, 5.117], [6.803, 3.381, 0.822], [4.814, 0.832, 1.374], [4.702, 4.055, 9.869], [1.377, 3.284, 5.843], [1.121, 5.539, 3.783], [7.147, 10.449, 5.176], [3.978, 3.12, 7.191], [10.098, 6.758, 9.181], [4.93, 9.007, 2.105], [1.749, 3.263, 9.552], [0.233, 1.666, 7.887], [4.972, 5.8, 3.259], [1.416, 0.659, 9.913], [9.305, 6.624, 4.225], [8.025, 5.046, 2.621], [2.381, 10.644, 2.374], [3.515, 4.293, 4.923], [9.351, 3.155, 1.635], [0.499, 8.235, 3.323], [5.783, 9.795, 9.035], [3.3, 9.811, 10.66], [8.035, 10.309, 7.951], [3.074, 5.318, 8.544], [1.669, 7.434, 8.402], [6.104, 2.071, 8.875], [7.914, 9.285, 1.796], [6.806, 2.762, 5.832], [2.231, 10.096, 8.063], [9.393, 9.846, 4.341], [0.263, 5.141, 6.973], [9.231, 1.339, 5.758], [0.89, 2.155, 1.601], [4.446, 9.517, 6.43], [6.043, 4.93, 7.385], [2.614, 7.916, 2.135], [9.607, 3.96, 4.646], [4.179, 7.743, 8.419], [5.512, 2.709, 3.207], [10.061, 7.028, 1.257], [3.517, 1.081, 6.155]], "Si": [[0.731, 2.06, 9.426], [7.16, 4.182, 6.515], [10.299, 1.992, 1.016], [2.793, 10.773, 9.469], [5.555, 1.174, 2.816], [8.148, 4.125, 1.244], [3.014, 6.84, 9.08], [10.203, 0.183, 5.046], [8.69, 5.146, 4.128]]}}, "run_times": ["melt and quench on the learned potential PET-MAD-S 1.6 (with VASP's single points, to correct its pressure), 6 runs (96 to 104 atoms): 4,236 to 12,791 s each on 4 vCPUs (AMD EPYC, Intel Xeon).", "r²SCAN+rVV10 relaxation in VASP, 6 runs (96 to 104 atoms): 194 to 612 s each on 16 vCPUs (AMD EPYC, Intel Xeon).", "r²SCAN response to a field in VASP, 4 runs (101 to 104 atoms): 1,368 to 1,709 s each on 16 vCPUs (AMD EPYC).", "r²SCAN+rVV10 force constants in VASP, 4 runs (101 to 104 atoms): 686 to 754 s each on 16 vCPUs (AMD EPYC).", "r²SCAN+rVV10 elastic constants in VASP, 6 runs (96 to 104 atoms): 592 to 1,403 s each on 16 vCPUs (AMD EPYC, Intel Xeon).", "HSE06 levels in VASP, 4 runs (101 to 104 atoms): 127 to 223 s each on 16 vCPUs (AMD EPYC, Intel Xeon).", "r²SCAN optical spectrum in VASP, 4 runs (101 to 104 atoms): 359 to 727 s each on 16 vCPUs (AMD EPYC, Intel Xeon)."]}